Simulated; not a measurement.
{"formula": "Ba2P7I", "space_group": "P2_1/m", "property": "electronic permittivity and Born charges", "method": {"name": "HSE06 perturbation theory, with the ions held, on the structure from r²SCAN+rVV10", "program": "dft", "known_error": "In our tests of HSE06 on 19 crystals without moments, the electronic permittivity was typically 2% from the measured one, and at worst 35% too low."}, "notes": ["The indices and the reflectance, at normal incidence, hold well below the gap and above the vibrations, and the polarisability is by Clausius and Mossotti's relation. A single permittivity is a mean over directions, and the single index and the reflectance follow from the mean electronic permittivity. The principal indices are listed lowest first, and the birefringence is their spread.", "Tensors have x along a and y in the plane of a and b, and a Born tensor is that of the atom at its site's listed position, with a row for each direction of the field. An element's sites are numbered in the structure's order.", "The structure's stability wasn't tested in HSE06.", "The values leave out spin–orbit coupling.", "The remaining notes are on the crystal's structure and ground state.", "The gap in r²SCAN+rVV10 is typically 20 to 30% too narrow, by our tests."], "caution": "Some of these results are doubtful; see the notes after them.", "structure": {"cell": {"a": 6.385, "b": 6.923, "c": 12.073, "beta": 95.99}, "sites": [["Ba", "2e", 0.0744, 0.25, 0.361], ["Ba", "2e", 0.302, 0.25, 0.9507], ["P", "2e", 0.4984, 0.25, 0.5519], ["P", "2e", 0.8344, 0.25, 0.5937], ["P", "2e", 0.8361, 0.25, 0.775], ["P", "4f", 0.3682, 0.5054, 0.1995], ["P", "4f", 0.3648, 0.0809, 0.6855], ["I", "2e", 0.8438, 0.25, 0.0864]], "relaxed_in": "r²SCAN+rVV10", "starting_structure": "a calculated one from the Materials Project"}, "values": {"electronic_permittivity": 6.21, "refractive_index": 2.49, "principal_refractive_indices": [2.469, 2.49, 2.517], "birefringence": 0.048, "reflectance_below_the_gap": 0.183, "electronic_polarisability_Å3_per_formula_unit": 40.2, "electronic_permittivity_tensor": [[6.28, 0, -0.1], [0, 6.2, 0], [-0.1, 0, 6.15]], "born_charges_e": [{"site": "Ba1", "mean": 2.97, "tensor": [[3.0, 0, -0.16], [0, 3.2, 0], [0.08, 0, 2.7]]}, {"site": "Ba2", "mean": 2.94, "tensor": [[2.81, 0, -0.44], [0, 2.46, 0], [-0.3, 0, 3.55]]}, {"site": "P1", "mean": -0.22, "tensor": [[-0.02, 0, 0.07], [0, 0.07, 0], [-0.19, 0, -0.71]]}, {"site": "P2", "mean": -1.18, "tensor": [[-0.99, 0, 0.28], [0, -1.26, 0], [0.2, 0, -1.3]]}, {"site": "P3", "mean": 0.01, "tensor": [[-0.35, 0, -0.49], [0, 0.13, 0], [-0.34, 0, 0.24]]}, {"site": "P4", "mean": -1.1, "tensor": [[-1.09, -0.24, 0.17], [-0.26, -0.95, -0.08], [0.12, -0.02, -1.26]]}, {"site": "P5", "mean": -0.37, "tensor": [[-0.35, -0.54, 0.23], [-0.63, -0.54, -0.04], [0.19, -0.07, -0.22]]}, {"site": "I", "mean": -1.57, "tensor": [[-1.57, 0, -0.07], [0, -1.62, 0], [-0.08, 0, -1.54]]}]}, "ground_state": {"method": "r²SCAN+rVV10", "program": "dft", "energy_above_hull_meV_per_atom": 0, "magnetic_order": "none"}, "notes_on_the_results": {"notes": ["Those differ slightly, which adds to the error of any difference between the runs, and can by itself fail a check.", "The field's first k-mesh was too coarse, so HSE06's response is from a finer one."]}, "run_times": {"this_property": ["HSE06 single point (20 atoms, 12 k-points): 15 s on 16 vCPUs (AMD EPYC).", "HSE06 DFPT permittivity and Born charges with their ground state (20 atoms, 12 k-points): 10 min on 32 vCPUs (AMD EPYC).", "r²SCAN DFPT permittivity and Born charges with their ground state (20 atoms, 12 k-points): 80 s on 16 vCPUs (AMD EPYC).", "r²SCAN DFPT permittivity and Born charges with their ground state (20 atoms, 36 k-points, further k-points of its own for the field's response): 64 s on 16 vCPUs (AMD EPYC).", "HSE06 DFPT permittivity and Born charges with their ground state (20 atoms, 36 k-points, further k-points of its own for the field's response): 5.3 min on 32 vCPUs (Intel Xeon).", "Together these used 8.9 vCPU-hours."]}}